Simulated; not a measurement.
{"formula": "LaRu4Sb12", "space_group": "Im-3", "property": "the elastic constants, and the bulk, shear and Young's moduli", "method": {"name": "small strains, starting from the crystal as relaxed in SCAN", "program": "VASP 6.6.1", "run_in": "SCAN", "as_run": ["VASP strained the relaxed crystal, in SCAN."], "in_general": "The cell is strained slightly along each independent direction, its atoms are relaxed, and the elastic constants are read from the stresses, in the ground state's own method and magnetic order. The moduli are Hill's means for a dense polycrystal at 0 K. They say how a perfect crystal gives at first, and nothing of when it yields or breaks. Our DFT code, VASP or ABINIT gives the forces and stresses, and our own scripts fit the constants to them. Outside our DFT code they also relax the atoms, and they correct VASP's stress for its cutoff."}, "notes": ["VASP strained the relaxed crystal, in SCAN."], "structure": {"cell": {"a": 9.285}, "sites": [["La", "2a", 0, 0, 0], ["Ru", "8c", 0.25, 0.25, 0.25], ["Sb", "24g", 0, 0.1589, 0.34]], "relaxed_in": "SCAN", "starting_structure": "a calculated one from the Materials Project"}, "values": {"bulk_modulus_in_GPa": 108, "shear_modulus_in_GPa": 57, "Young's_modulus_in_GPa": 145}, "notes_on_the_results": {"notes": ["Elastic constants in GPa (atoms relaxed under strains of about 2%): C₁₁ = 215, C₁₂ = 54.4, C₄₄ = 45.0.", "A polycrystal, by Hill's mean: bulk modulus 108 GPa, shear modulus 56.9 GPa, Young's modulus 145 GPa, Poisson's ratio 0.28."]}, "run_times": {"this_calculation": ["The learned potential PET-OMat, finite-difference Hessian to precondition DFT's relaxation, 2 runs (17 atoms): 8 s each on 4 vCPUs (Intel Xeon).", "VASP, SCAN relaxation in a fixed cell for the elastic constants, 2 runs (17 atoms, 7×7×7 k-mesh): 70 min (5 steps) and 89 min (4 steps) on 32 vCPUs (Intel Xeon).", "Together these used 85 vCPU-hours."]}}